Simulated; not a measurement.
{"formula": "SeF", "space_group": "P1", "property": "piezoelectric response", "method": {"name": "r²SCAN+rVV10, from the Berry phases and stresses of strained cells, the Born charges and the vibrations at Γ, at 0 K, with the response to a field in r²SCAN", "program": "dft", "known_error": "In our tests of r²SCAN on three crystals like wurtzite, d₃₃ was 2 to 20% from the measured one, and a soft crystal's coefficients, or those whose electrons' and atoms' parts largely cancel, can be much further off."}, "notes": ["The coefficients are the independent ones of one domain, in Voigt's notation, with x along a and y in the plane of a and b. e is for a held strain, and d for a free crystal. Both change sign in the inverted crystal.", "The remaining notes are on the crystal's structure and ground state.", "The gap of a halide in r²SCAN+rVV10 is typically 25 to 35% too narrow, by our tests."], "caution": "Some of these results are doubtful; see the notes after them.", "values": {"largest_longitudinal_e_C_per_m2": 0.57, "largest_longitudinal_d_pC_per_N": null, "largest_shear_d_pC_per_N": null, "size_of_hydrostatic_d_pC_per_N": 33.5, "largest_longitudinal_g_mV_m_per_N": 825, "largest_thickness_coupling_k2_percent": 30.1, "largest_shear_thickness_coupling_k2_percent": 17.5, "largest_clamped_film_e31f_C_per_m2": null, "largest_harvesting_figure_GPa": null, "e_C_per_m2": {"e11": -0.13, "e12": 0.01, "e13": 0.07, "e14": 0.02, "e15": -0.16, "e16": -0.02, "e21": 0.04, "e22": -0.03, "e23": -0.01, "e24": -0.03, "e25": -0.01, "e26": -0.02, "e31": -0.15, "e32": -0.04, "e33": -0.54, "e34": 0.02, "e35": 0.07, "e36": 0.03}, "d_pC_per_N": null}, "structure": {"cell": {"a": 4.874, "b": 4.861, "c": 7.541, "alpha": 100.57, "beta": 103.21, "gamma": 105.19}, "sites": [["Se", "1a", 0, 0, 0], ["Se", "1a", 0.0069, 0.6572, 0.6195], ["Se", "1a", 0.3664, 0.8581, 0.189], ["Se", "1a", 0.5623, 0.6185, -0.0212], ["F", "1a", 0.131, 0.9684, 0.5235], ["F", "1a", 0.6583, 0.6945, 0.5509], ["F", "1a", 0.8182, 0.3326, 0.6877], ["F", "1a", 0.9585, 0.4286, 0.4031]], "relaxed_in": "r²SCAN+rVV10", "starting_structure": "a calculated one from the Alexandria database"}, "ground_state": {"method": "r²SCAN+rVV10", "program": "dft", "energy_above_hull_meV_per_atom": 40, "magnetic_order": "none"}, "notes_on_the_results": {"notes": ["Elastic constants, with the atoms free and no field: C₁₁ = 51.9, C₁₂ = 5.7, C₁₃ = 11.6, C₂₂ = 19.7, C₂₃ = 6.3, C₃₃ = 16.5, C₄₄ = 4.4, C₅₅ = 11.1 and C₆₆ = 3.8 GPa, among others.", "The longitudinal e is largest in size along (x, y, z) = (−0.22, 0.00, 0.97), at −0.57 C/m². Of that, +0.05 comes from the electrons with the atoms held, and −0.62 from the atoms' shifts.", "A plate's most nearly longitudinal thickness vibration has a coupling k² of up to 30.1%, with the plate's normal along (x, y, z) = (0.02, 0.29, 0.96). Along it, the static permittivity with the cell held is 4.8, and the stiffness against stretching is 13 GPa. A shear thickness vibration's k² is up to 17.5%, with the normal along (x, y, z) = (0.05, 0.73, 0.68). Its motion is along (x, y, z) = (−0.20, −0.49, 0.85), with an e of 0.21 C/m² in size and a stiffness at zero field of 5.0 GPa. The static permittivity along that normal is 4.6.", "A clamped film's transverse coefficient e₃₁,f is too unsure to count as a result, since a small error in the forces would change it by more than a quarter.", "The strain coefficients d are too unsure to count one by one, since together they would change by more than a quarter with C₁₁, C₂₂, … C₆₆ each 1 GPa stiffer and the vibrations stiffer by their likely error. Most of that change comes from the elastic constants. So stiffened, the largest longitudinal d would be 39.2 pC/N and the largest shear coefficient would be 45.1 pC/N. A plate's largest voltage coefficient g is less sensitive, and is 825 mV m/N in size, with the field along (x, y, z) = (−0.05, 0.34, 0.94). The hydrostatic coefficient, which is the polarisation that an equal pressure on all sides gives, is less sensitive, and is 33.5 pC/N in size.", "Those oversensitive figures came out as follows: e₃₁,f 0.33 C/m², e₃₁,f²/ε 1.7 GPa, the largest longitudinal d 57.0 pC/N and the largest shear coefficient 78.7 pC/N.", "The remaining notes are on the crystal's structure and ground state.", "Another structure of this formula, one from Alexandria in space group P1 too but with its atoms arranged differently, lies 7 meV per atom below the crystal."]}, "run_times": {"this_property": ["r²SCAN+rVV10 finite-difference Γ-point phonons with their ground state (8 atoms, 160 k-points): 4.5 min on 16 vCPUs (Intel Xeon).", "r²SCAN DFPT permittivity and Born charges with their ground state (8 atoms, 160 k-points, further k-points of its own for the field's response): 99 s on 16 vCPUs (Intel Xeon).", "r²SCAN+rVV10 single point with Berry-phase polarisation, 13 runs (8 atoms, 245 k-points): 10 to 18 s each on 16 vCPUs (Intel Xeon), summing to 2.9 min.", "Together these used 2.4 vCPU-hours."]}}